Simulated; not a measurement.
{"formula": "CsRbNaI3", "space_group": "P2_1/m", "property": "orbital make-up of the electronic states", "method": {"name": "r²SCAN+rVV10, with Löwdin's projections of the states", "program": "our DFT code", "known_error": "In our tests on 61 crystals, our DFT code and VASP agreed within 0.05 eV on a centre and 1 point on a share nine times in ten, but another choice of orbitals often changes a share by 10 to 60% of itself, and typically moves a centre by 0.1 eV, or by 0.3 for an early metal's d and 0.7 for a metal's p."}, "notes": ["Our DFT code projects the states on free atoms' orbitals, made orthogonal by Löwdin's method, and our own script averages over energy, so counts and shares are approximate.", "A shell's centre is the mean energy of the middle 80% of its filled states, over all its element's atoms, and its marks are the means around their 10% and 90% points. Its count includes its share of the bonds, so a formally empty shell has one too.", "Energies are from the valence-band top, and states are counted down to −17 eV. A shell may have gaps between its marks, so its centre is a mean and needn't be a level. Weight in a distant band can pull a mark far out, and the centre too.", "The shares of the highest filled and the lowest empty state are means over any states that are degenerate with them. Those within 0.3 eV can differ, since a flatter band nearby can outweigh that state.", "The empty d shell of Cs isn't projected on, so the other atoms' shares take in part of that weight.", "These states are calculated without spin–orbit coupling, which would split Cs 5p, I 5p and Rb 4p.", "The remaining notes are on the crystal's structure and ground state.", "The gap of a halide in r²SCAN+rVV10 is typically 25 to 35% too narrow, by our tests.", "With spin–orbit coupling a gap in r²SCAN+rVV10 is usually too narrow, so it needn't be nearer the real one than the gap without."], "caution": "Some of these results are doubtful; see the notes after them.", "values": {"filled_shells": {"Cs 5p": {"electrons_per_atom": 6.0, "centre_eV": -7.21, "lower_mark_eV": -7.3, "upper_mark_eV": -7.1}, "Rb 4p": {"electrons_per_atom": 6.0, "centre_eV": -9.69, "lower_mark_eV": -9.9, "upper_mark_eV": -9.6}, "I 5p": {"electrons_per_atom": 5.7, "centre_eV": -0.81, "lower_mark_eV": -1.5, "upper_mark_eV": -0.3}}, "shares_within_0.3_eV_of_the_valence_band_top_percent": {"I 5p": 98, "the rest": 2}, "shares_within_0.3_eV_of_the_conduction_band_bottom_percent": {"I 5p": 3, "the rest": 97}, "shares_of_the_highest_filled_state_percent": {"I 5p": 99, "the rest": 1}, "shares_of_the_lowest_empty_state_percent": {"the rest": 100}}, "structure": {"cell": {"a": 8.835, "b": 5.04, "c": 12.704, "beta": 102.27}, "sites": [["Cs", "2e", 0.3444, 0.25, 0.3223], ["Rb", "2e", 0.7603, 0.25, 0.0554], ["Na", "2e", 0.1251, 0.25, 0.6408], ["I", "2e", -0.0463, 0.25, 0.8299], ["I", "2e", 0.4422, 0.25, 0.8202], ["I", "2e", 0.782, 0.25, 0.4753]], "relaxed_in": "r²SCAN+rVV10", "starting_structure": "a calculated one from the Alexandria database"}, "ground_state": {"method": "r²SCAN+rVV10", "program": "our DFT code", "energy_above_hull_meV_per_atom": 33, "magnetic_order": "none"}, "notes_on_the_results": {"notes": ["The highest energy at which Cs 5p holds most of the states is −7.12 eV, and the next band begins 5.35 eV above that. The highest energy at which Rb 4p holds most of the states is −9.52 eV, and the next band begins 2.20 eV above that.", "The rest of the states lies in shells that aren't named, such as most elements' outer s, or in no orbital, as between the atoms. At the conduction-band bottom it is so large that the named shells are a poor description. Most metals' empty p shells aren't projected on, so their neighbours' counts and shares take in part of that weight.", "The remaining notes are on the crystal's structure and ground state.", "The crystal's relaxation moved far from the starting structure."]}, "run_times": {"this_property": ["Our DFT code, r²SCAN+rVV10 single point with density of states (12 atoms, 45 k-points, 385-point k-mesh for the density of states): 60 s on 16 vCPUs (Intel Xeon)."]}}